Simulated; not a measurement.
{"formula": "Sc4IrPd2", "space_group": "R-3m", "property": "Bader charges", "method": {"name": "r²SCAN, with Bader's analysis of the density", "program": "our DFT code", "known_error": "In our tests on over 100 crystals, our DFT code's and VASP's mean charges of an element differed by 0.01 e in the median, and by about 0.3 e at most, in perchlorates, where our DFT code's match a calculation with all the electrons."}, "notes": ["A Bader charge is not an oxidation state: in a salt it's usually smaller, and in an alloy it also counts how the atoms share the space.", "Our own script averages the atoms' charges, and gives any maximum of the density on a bond between two like atoms of a non-metal or metalloid to those atoms.", "Electrons between the atoms, as in an electride, count as an atom's unless the density has a maximum there.", "The values leave out spin–orbit coupling."], "values": {"mean_charges_e": {"Sc": 1.55, "Ir": -2.12, "Pd": -2.03}, "mean_basin_volumes_Å3": {"Sc": 11.8, "Ir": 26.6, "Pd": 31.1}}, "structure": {"cell": {"a": 4.572, "c": 22.549}, "sites": [["Sc", "6c", 0, 0, 0.1241], ["Sc", "6c", 0, 0, 0.3752], ["Ir", "3a", 0, 0, 0], ["Pd", "6c", 0, 0, 0.2512]], "relaxed_in": "r²SCAN", "starting_structure": "a calculated one from the Alexandria database"}, "ground_state": {"method": "r²SCAN", "program": "our DFT code", "energy_above_hull_meV_per_atom": 51, "magnetic_order": "none"}, "run_times": {"this_property": ["Our DFT code, r²SCAN single point with Bader charges (7 atoms, 864 k-points): 20 s on 4 vCPUs (AMD EPYC)."]}}